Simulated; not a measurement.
{"formula": "Cs2ZnSiSe4", "space_group": "Fddd", "property": "effective masses", "method": {"name": "r²SCAN+rVV10 without spin–orbit coupling or phonons, as the bare bands' conductivity masses, averaged over each edge's carriers at 300 K", "program": "The DFT code and BoltzTraP2 26.3.1", "known_error": "In our tests against HSE06 with spin–orbit coupling, r²SCAN's mean masses were 8% off for the electrons of 12 semiconductors and 13% off for the holes of nine, which were mostly too light."}, "notes": ["A carrier's mass is the harmonic mean over directions.", "The distance to the next band is the least at one k-point, among the states within 0.1 eV of the edge.", "Coordinates of k are in the reciprocal axes of the conventional cell.", "The remaining notes are on the crystal's structure and ground state.", "The gap in r²SCAN+rVV10 is typically 20 to 30% too narrow, by our tests."], "structure": {"origin_choice": 2, "cell": {"a": 6.067, "b": 13.681, "c": 25.202}, "sites": [["Cs", "16g", 0.125, 0.125, 0.303], ["Zn", "8a", 0.125, 0.125, 0.125], ["Si", "8b", 0.125, 0.125, 0.625], ["Se", "32h", 0.1031, 0.282, 0.8235]], "relaxed_in": "r²SCAN+rVV10", "starting_structure": "a calculated one from the Alexandria database"}, "values": {"electron_mass_mₑ": 0.85, "electron_masses_by_direction_mₑ": {"along b": 0.83, "along c": 0.83, "along a": 0.9}, "electron_density_of_states_mass_mₑ": 0.88, "effective_density_of_conduction_states_at_300_K_per_cm3": 2.1e+19, "conduction_bottom_at": "Γ", "distance_to_the_next_conduction_band_eV": 0.08, "hole_mass_mₑ": 1.4, "hole_masses_by_direction_mₑ": {"along a": 0.86, "along c": 1.6, "along b": 3.1}, "hole_density_of_states_mass_mₑ": 2.7, "effective_density_of_valence_states_at_300_K_per_cm3": 1.1e+20, "valence_top_at": "near k = (0.56, 0, 0)", "distance_to_the_next_valence_band_eV": 0.0}, "ground_state": {"method": "r²SCAN+rVV10", "program": "dft", "energy_above_hull_meV_per_atom": 2, "magnetic_order": "none"}, "run_times": {"this_property": ["r²SCAN+rVV10 single point with band energies, 5 runs (16 atoms, 20 k-points): from 13 s (bands at 37 k-points) to 44 s (bands at 320 k-points) on 16 vCPUs (Intel Xeon), summing to 2.5 min.", "r²SCAN+rVV10 single point with band energies (16 atoms, 20 k-points, bands at 1 k-point): 22 s on 4 vCPUs (Intel Xeon).", "BoltzTraP2, band interpolation and Boltzmann transport (16 atoms, 8 bands, 393 irreducible k-points): 6 s on 4 vCPUs (AMD EPYC).", "Together these used 41 vCPU-minutes."]}}